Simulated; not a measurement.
{"formula": "ScZr2Pd9", "space_group": "P4/mmm", "property": "optical response and colour of a metal", "method": {"name": "r²SCAN", "program": "dft", "known_error": "In our tests on 21 metals, its reflectance near 633 nm missed the measured one by 4 percentage points in the median, but by 19 to 28 in copper, TiN and AuAl₂, and in an earlier test by 38 in VN."}, "notes": ["The spectrum is that of independent particles, without local fields or spin–orbit coupling. The free electrons' damping isn't calculated, but taken as 0.1 eV. The transitions between bands are smeared by 0.1 eV, and their lifetimes, which would smooth peaks and dips, are left out.", "A reflectance is a flat surface's at normal incidence, and the colour is that of its mirror reflection in daylight. They and ε are means over polarisations. The film is free-standing and has that mean ε, and the sunlight is AM1.5G. The sphere is far smaller than the wavelength, and a value for a range is a mean over photon energy.", "The lowest plasmon is taken as the first energy at which ε₁ rises through zero with an ε₂ under 2, or under 5 if that zero is sharp. The strongest peak of energy loss can lie far higher. Over 8 eV ε₁ often grazes zero, so the plasmon can be many eV wide, and another zero could have counted. Its energy hasn't been tested against measurement."], "structure": {"cell": {"a": 3.988, "c": 11.965}, "sites": [["Sc", "1a", 0, 0, 0], ["Zr", "2g", 0, 0, 0.33], ["Pd", "1c", 0.5, 0.5, 0], ["Pd", "2e", 0, 0.5, 0.5], ["Pd", "2h", 0.5, 0.5, 0.334], ["Pd", "4i", 0, 0.5, 0.1673]], "relaxed_in": "r²SCAN", "starting_structure": "a calculated one from the Alexandria database"}, "values": {"unscreened_plasma_energy_of_free_electrons_eV": 3.54, "least_unscreened_plasma_energy_over_polarisations_eV": 3.36, "polarisation_of_plasmon_and_onset": "none, as they are those of the mean ε", "lowest_plasmon_eV": 9.29, "interband_onset_eV": null, "reflectance_percent": {"450 nm": 68, "550 nm": 64, "633 nm": 60, "650 nm": 59}, "permittivity_at_633_nm": {"ε1": 34, "ε2": 39}, "interband_ε2": {"0.5 eV": 1.8, "0.75 eV": 4.3, "1 eV": 1.3, "1.25 eV": 4.5, "1.5 eV": 15, "2 eV": 41, "3 eV": 18, "5 eV": 8.1}, "colour_CIELAB": {"L*": 84, "a*": -2, "b*": -3, "C*": 3}, "sunlight_absorbed_by_an_opaque_piece_percent": 45, "daylight_through_a_10_nm_film_percent": 7, "width_of_hyperbolic_range_eV": 0.0, "absorption_of_a_small_sphere_in_water_um2_per_um3": {"400 to 700 nm": 7.4, "700 to 1350 nm": 1.1}, "mean_interband_ε2_from_800_to_2500_nm": 4.8}, "ground_state": {"method": "r²SCAN", "program": "dft", "energy_above_hull_meV_per_atom": 0, "magnetic_order": "none"}, "notes_on_the_results": {"notes": ["The free electrons' plasma energy is 3.54 eV (3.6 across c and 3.4 along c). The mean ε₁ first rises through zero at 0.66 eV, but with an ε₂ of 8.2 that is too damped to count as a plasmon. The lowest zero that is sharp, or has little loss, is the plasmon at 9.29 eV.", "Up to 8 eV, the mean ε₂ of the transitions between bands has local peaks of 4.5 at 0.7 eV, 49 at 2.2 eV and 19 at 3.8 eV. It is already over 1 at 0.3 eV, the lowest energy that is looked at, so no onset is given. A clear window, in which it stays under 1 just above the plasmon, is looked for only where the plasmon lies under 5 eV.", "Between 0.5 and 5 eV, a small sphere of it in water absorbs with its most prominent peak at 0.63 eV, where its cross-section for each volume is 8.0 μm² per μm³ and ε is −2.3 + 8.1i for the polarisation that absorbs most. By 5 eV that cross-section has risen further, to 61. The sphere's plasmon needs ε₁ near −3.5 and a small ε₂.", "From 3.33 eV to 3.45 eV, ε₁ is negative for one polarisation and positive for another. But to count as hyperbolic it has to be larger in size than ε₂ in both, and no such range is 0.05 eV wide. Within that stretch it comes nearest at 3.36 eV, where ε is 0.57 + 15i across c and −0.48 + 16i along c."]}, "run_times": {"this_property": ["r²SCAN single point with independent-particle optics (12 atoms, 324 k-points, 162-point k-mesh for the optics, 217 bands, k·p interpolation between the k-points): 3.3 min on 4 vCPUs (AMD EPYC)."]}}